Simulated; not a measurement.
{"formula": "Ba3Si4", "space_group": "Immm", "property": "plasma frequency and Fermi velocity", "method": {"name": "r²SCAN", "program": "The DFT code and BoltzTraP2 26.3.1", "known_error": "In our tests on 28 metals, its plasma frequencies missed the measured ones by 13% in the median and were mostly too high, most of all in the magnets Fe and FeSn, at 1.7 and 2.6 times the measured."}, "notes": ["BoltzTraP2 interpolated the bands from 507 irreducible k-points. The sums over the Fermi surface are at 300 K, without spin–orbit coupling. The plasma frequency is Drude's, unscreened. All electrons are taken to have one mean free path λ, which isn't calculated. Correlations that make electrons heavier are left out."], "structure": {"cell": {"a": 4.091, "b": 5.096, "c": 19.181}, "sites": [["Ba", "2a", 0, 0, 0], ["Ba", "4j", 0.5, 0, 0.1833], ["Si", "4i", 0, 0, 0.4369], ["Si", "4j", 0.5, 0, 0.3696]], "relaxed_in": "r²SCAN", "starting_structure": "a calculated one from the Alexandria database"}, "values": {"plasma_frequency_eV": 2.77, "rms_fermi_velocity_1e5_m_per_s": 3.86, "resistivity_times_mean_free_path_1e-16_ohm_m2": 28.3, "lowest_plasma_frequency_eV": 1.69, "highest_plasma_frequency_eV": 3.95, "resistivity_times_mean_free_path_along_best_axis_1e-16_ohm_m2": 15.4, "resistivity_times_mean_free_path_along_worst_axis_1e-16_ohm_m2": 55.3}, "ground_state": {"method": "r²SCAN", "program": "dft", "energy_above_hull_meV_per_atom": 19, "magnetic_order": "none"}, "notes_on_the_results": {"notes": ["The plasma frequency is 3.95 eV along a, 2.14 along b and 1.69 along c, with a root mean square of 2.77. On their own k-mesh, these sums have 0.56 states per eV and atom at the Fermi level.", "The resistivity times λ is 15.4 × 10⁻¹⁶ Ω m² along a, 43.4 along b and 55.3 along c, with a harmonic mean of 28.3.", "The remaining notes are on the crystal's structure and ground state.", "The crystal lies 19 meV per atom above another structure of this formula, one from the Materials Project in space group P4_2/mnm."]}, "run_times": {"this_property": ["r²SCAN single point with band energies (7 atoms, 240 k-points, bands at 73 k-points): 15 s on 4 vCPUs (AMD EPYC).", "r²SCAN single point with band energies, 4 runs (7 atoms, 240 k-points): from 9 s (bands at 507 k-points) to 15 s (bands at 320 k-points) on 16 vCPUs (AMD EPYC), summing to 47 s.", "BoltzTraP2, band interpolation and Boltzmann transport, 3 runs (7 atoms, 4 bands): from 3 s (73 irreducible k-points) to 5 s (507 irreducible k-points) on 4 vCPUs (AMD EPYC), summing to 11 s.", "Together these used 14 vCPU-minutes."]}}